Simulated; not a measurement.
{"formula": "Ca3Ag2Si4O14", "space_group": "C2/c", "property": "effective masses", "method": {"name": "r²SCAN without spin–orbit coupling or phonons, as the bare bands' conductivity masses, averaged over each edge's carriers at 300 K", "program": "The DFT code and BoltzTraP2 26.3.1"}, "notes": ["A carrier's mass is the harmonic mean over directions.", "The distance to the next band is the least at one k-point, among the states within 0.1 eV of the edge.", "A density-of-states mass gives the effective density of states at 300 K, and can lie under the conductivity mass where a band isn't parabolic.", "Values are capped at 50 mₑ. A heavier mass is only rough, and the interpolation's noise can make it far too light.", "Coordinates of k are in the reciprocal axes of the conventional cell.", "The remaining notes are on the crystal's structure and ground state.", "In our tests on oxides and fluorides of Cu or Ag that is beyond divalent, the gap in r²SCAN was typically 45 to 65% narrower than HSE06's, which may itself be too wide."], "caution": "Some of these results are doubtful; see the notes after them.", "values": {"electron_mass_mₑ": 11, "electron_masses_by_direction_mₑ": {"at 3° from c": 4.9, "at 3° from the normal to the bc plane": 24, "along b": "over 50"}, "electron_density_of_states_mass_mₑ": 9.1, "effective_density_of_conduction_states_at_300_K_per_cm3": 6.9e+20, "conduction_bottom_at": "Γ", "distance_to_the_next_conduction_band_eV": 0.0, "hole_mass_mₑ": 12, "hole_masses_by_direction_mₑ": {"at 4° from c": 5.9, "at 4° from the normal to the bc plane": 23, "along b": 24}, "hole_density_of_states_mass_mₑ": 9.6, "effective_density_of_valence_states_at_300_K_per_cm3": 7.4e+20, "valence_top_at": "zone-boundary point k = (1, 0, 0)", "distance_to_the_next_valence_band_eV": 0.0}, "structure": {"cell": {"a": 16.921, "b": 7.84, "c": 10.272, "beta": 122.14}, "sites": [["Ag", "4a", 0, 0, 0], ["Ag", "4e", 0, 0.2342, 0.25], ["Ca", "4e", 0, 0.664, 0.25], ["Ca", "8f", 0.1987, 0.0446, 0.9694], ["Si", "8f", 0.1281, 0.3685, 0.1379], ["Si", "8f", 0.183, 0.2683, 0.6662], ["O", "8f", 0.0497, 0.4264, 0.1742], ["O", "8f", 0.0677, 0.047, 0.2215], ["O", "8f", 0.0982, 0.2407, 0.9983], ["O", "8f", 0.112, 0.1372, 0.5337], ["O", "8f", 0.1716, 0.4625, 0.5968], ["O", "8f", 0.1827, 0.2775, 0.8211], ["O", "8f", 0.2166, 0.2998, 0.306]], "relaxed_in": "r²SCAN", "starting_structure": "a calculated one from the Materials Project"}, "ground_state": {"method": "r²SCAN", "program": "dft", "energy_above_hull_meV_per_atom": 63, "magnetic_order": "none"}, "notes_on_the_results": {"notes": ["Electrons, whose edge lies at Γ: 4.88 mₑ at 3° from c, 24.1 at 3° from the normal to the bc plane and 52 along b, with a harmonic mean of 11.3. Their density-of-states mass, with all bands and valleys, is 9.10 mₑ. At the edge's own wavevector, the next band lies 0.30 eV higher. Among the states within 0.1 eV of the edge, that vertical distance falls to zero.", "The gap of these bands, 1.28 eV, is well under HSE06's with spin–orbit coupling, 2.47, so their edges may be other states than the real ones, or have other shapes."], "on_the_method": {"known_error": "We have no test on bands as narrow as its electrons' and holes', whose masses depend strongly on the functional, and whose real carriers often hop as small polarons."}}, "run_times": {"this_property": ["r²SCAN single point with band energies, 5 runs (46 atoms, 24 k-points): from 26 s (bands at 32 k-points) to 5.2 min (bands at 320 k-points) on 16 vCPUs, summing to 13 min.", "BoltzTraP2, band interpolation and Boltzmann transport (46 atoms, 9 bands, 363 irreducible k-points): 4 s on 4 vCPUs (AMD EPYC).", "Together these used 3.5 vCPU-hours."]}}